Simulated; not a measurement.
{"formula": "MgMnRh4Ga2", "space_group": "P4/mmm", "property": "surface energy and work function", "of": {"face": "(0 0 1)", "terminations": ["MgGa, with 2 Rh at 1.53 Å beneath it as cut", "2 Rh, with MnGa at 1.49 Å beneath it as cut"]}, "method": {"name": "r²SCAN on a slab", "program": "dft", "known_error": "In our r²SCAN tests on four faces of Fe and Ni, work functions were 0.25 to 1.0 eV too low, and Fe's mean surface energy matched measurement; other magnets' are untested."}, "notes": ["The slab was started in the crystal's magnetic order, and no other was tried at the face.", "The surface stress is rough: in our test on one face of a metal, it went from 0.8 to 1.9 N/m with the mesh and the thickness.", "The moments are sizes, for each element's outermost atoms, however deep those lie. Each is within a sphere whose radius is about 0.4 of its atom's shortest bond, so a change in that bond at the face changes the value by that alone.", "The cut breaks 22.0 Mg–Rh (2.63 Å), 22.0 Rh–Ga (2.62 to 2.63 Å), 11.0 Rh–Rh (3.06 to 3.07 Å), 5.5 Mg–Ga (3.02 Å) and 5.5 Mn–Ga (3.02 Å) bonds per nm², for the two new faces together.", "The slab's two sides differ, so its energy and stress are their means, and any pair of numbers is in the order of the terminations.", "The slab is bare and stoichiometric. A learned potential (PET-OMat) chose its cut and starting positions, from which r²SCAN relaxed it, with its middle held. A reconstruction may have been missed, and no other thickness was tried.", "The remaining notes are on the crystal's structure and ground state.", "r²SCAN can give a metal moments that are too large, or that the real one lacks, and can choose the wrong order."], "values": {"mean_surface_energy_J_per_m2": 2.17, "work_function_eV": [2.43, 4.16], "mean_tensile_surface_stress_averaged_over_directions_N_per_m": 0.9, "outer_atoms_move_out_from_slab_middle_A": [{"Ga": -0.2, "Mg": 0.07}, {"Rh": -0.13}], "moment_within_spheres_of_topmost_atoms_μB": [{"Mn": 3.88}, {"Mn": 3.65}], "their_moment_within_spheres_in_the_crystal_μB": [{"Mn": 3.83}, {"Mn": 3.83}]}, "structure": {"cell": {"a": 4.267, "c": 6.04}, "sites": [["Mg", "1a", 0, 0, 0], ["Mn", "1d", 0.5, 0.5, 0.5], ["Rh", "4i", 0, 0.5, 0.2538], ["Ga", "1b", 0, 0, 0.5], ["Ga", "1c", 0.5, 0.5, 0]], "relaxed_in": "r²SCAN", "starting_structure": "a calculated one from the Open Quantum Materials Database", "slab": {"atoms": 32, "thickness_A": 12.1, "surface_cell": {"a": 4.26, "b": 8.54, "gamma": 90.0}}}, "ground_state": {"method": "r²SCAN", "program": "dft", "energy_above_hull_meV_per_atom": 0, "magnetic_order": "antiferromagnetic"}, "notes_on_the_results": {"notes": ["Another cut of this face gives 2.2 J/m²."]}, "run_times": {"this_property": ["The learned potential PET-OMat, first guess at the structure, which DFT may not use (16 atoms): 11 s on 4 vCPUs (Intel Xeon).", "The learned potential PET-OMat, screening and relaxations of candidate slabs, 3 runs (at most 96 atoms): from 33 s (1 face) to 3.3 min (11 faces) on 16 vCPUs (AMD EPYC), summing to 4.8 min.", "r²SCAN relaxation in a fixed cell, 6 runs (spin-polarised, cell with vacuum): from 48 s (32 atoms, 45 k-points, 4 steps) to 11 min (64 atoms, 25 k-points, 5 steps) on 16 vCPUs, summing to 23 min.", "r²SCAN single point, 10 runs (spin-polarised): from 34 s (16 atoms, 1,024 k-points) to 8.7 min (64 atoms, 56 k-points, cell with vacuum) on 16 vCPUs, summing to 30 min.", "Together these used 15 vCPU-hours.", "These runs were for 6 cuts of its faces together."]}}